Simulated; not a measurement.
{"formula": "C6H8Li2O10S2", "space_group": "P-1", "property": "refractive index and optical absorption", "method": {"name": "r²SCAN+rVV10 by independent particles, moved to HSE06's gap, without excitons, local fields, phonons or spin–orbit coupling", "program": "dft", "known_error": "In our tests on 54 crystals with direct gaps over 1.2 eV, it missed the refractive index measured below the gap by 3% on average, while Abbe numbers were about a quarter too high, and absorption near the edge was often only half the measured."}, "notes": ["Local fields, which are strong in a molecule or a molecular ion, would lower the index most along its bonds, and can halve the birefringence, though they hardly changed a carbonate's.", "Coordinates of k are in the reciprocal axes of the conventional cell.", "The remaining notes are on the crystal's structure and ground state.", "The gap in r²SCAN+rVV10 is typically 20 to 30% too narrow, by our tests."], "values": {"refractive_index_at_long_wavelengths": 1.69, "electronic_permittivity": 2.85, "refractive_index_at_589_nm": 1.72, "refractive_index_at_589_nm_by_polarisation": {"at 21° from a": 1.55, "at 19° from b": 1.76, "at 30° from c": 1.84}, "birefringence_at_long_wavelengths": 0.258, "birefringence_at_589_nm": 0.295, "abbe_number": 29, "onset_of_direct_absorption_at_1_per_μm_eV": 5.1, "onset_above_band_gap_eV": 0.0, "onset_of_direct_absorption_at_10_per_μm_eV": 5.11, "direct_absorption_at_589_nm_per_μm": 0, "efficiency_of_an_ideal_solar_cell_0.5_μm_thick_by_direct_absorption_percent": 0.0}, "structure": {"cell": {"a": 7.586, "b": 8.741, "c": 9.22, "alpha": 83.01, "beta": 66.56, "gamma": 75.17}, "sites": [["Li", "2i", 0.211, 0.1374, 0.0598], ["Li", "2i", 0.2763, 0.4626, 0.0091], ["H", "2i", 0.028, 0.8132, 0.074], ["H", "2i", 0.1445, 0.9962, 0.8056], ["H", "2i", 0.1363, 0.2616, 0.7998], ["H", "2i", 0.2245, 0.104, 0.554], ["H", "2i", 0.2316, 0.5811, 0.3927], ["H", "2i", 0.3255, 0.3456, 0.4542], ["H", "2i", 0.341, 0.1666, 0.2881], ["H", "2i", 0.5037, 0.3496, 0.2922], ["C", "2i", 0.1837, 0.8695, 0.6319], ["C", "2i", 0.1865, 0.7204, 0.5865], ["C", "2i", 0.23, 0.9887, 0.5184], ["C", "2i", 0.2322, 0.6939, 0.4292], ["C", "2i", 0.2772, 0.9618, 0.3601], ["C", "2i", 0.279, 0.8126, 0.316], ["O", "2i", 0.0569, 0.3756, 0.1498], ["O", "2i", 0.1319, 0.891, 0.7856], ["O", "2i", 0.1146, 0.1738, 0.8764], ["O", "2i", 0.1613, 0.4269, 0.6526], ["O", "2i", 0.2514, 0.9027, 0.0447], ["O", "2i", 0.2915, 0.5489, 0.8003], ["O", "2i", 0.3032, 0.6222, 0.1144], ["O", "2i", 0.3167, 0.0748, 0.2481], ["O", "2i", 0.3897, 0.3037, 0.3482], ["O", "2i", 0.4305, 0.2454, 0.9559], ["S", "2i", 0.1421, 0.5697, 0.7312], ["S", "2i", 0.355, 0.7714, 0.1161]], "relaxed_in": "r²SCAN+rVV10", "starting_structure": "a measured one from the Crystallography Open Database"}, "ground_state": {"method": "r²SCAN+rVV10", "program": "dft", "energy_above_hull_meV_per_atom": 125, "magnetic_order": "none"}, "notes_on_the_results": {"notes": ["Every transition is moved up by 0.88 eV, which makes the least direct gap 5.10 eV, as in HSE06. That is also its band gap.", "The transition across r²SCAN+rVV10's least direct gap, at the zone-boundary point k = (0.5, 0, 0), is allowed: its Kane energy 2|p|²/m is 1.29 eV, as a mean over polarisations.", "Some polarisation reaches 1 per μm at 5.10 eV, and at 6.34 eV all of them do, a spread of 1.24 eV. The first polarisation lies at 46° from c and the last at 20° from a, 90° apart.", "Up to 12 eV, the mean ε₂, smoothed by 0.1 eV, has peaks of 4.6 at 5.3 eV, 4.8 at 5.9 eV, 0.22 at 6.6 eV and 0.81 at 8.0 eV.", "The onsets share the error of HSE06's gap. In our tests on crystals other than halides to which it gave 4 to 6 eV, HSE06 missed 14 measured band gaps by 0.4 eV on average, nearly always too narrow, and 28 edges of absorption by as much, either way."]}, "run_times": {"this_property": ["HSE06 single point with band energies (56 atoms, 12 k-points, bands at 7 k-points): 35 s on 16 vCPUs (AMD EPYC).", "r²SCAN+rVV10 single point with independent-particle optics (56 atoms, 36 k-points, 243 bands, k·p interpolation between the k-points): 49 s on 16 vCPUs (AMD EPYC).", "r²SCAN+rVV10 single point with independent-particle optics (56 atoms, 36 k-points, 1 k-point for the optics, 84 empty bands): 29 s on 16 vCPUs (AMD EPYC).", "Together these used 30 vCPU-minutes."]}}